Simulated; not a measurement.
{"formula": "BaZnF4", "space_group": "Cmc2_1", "property": "relaxed structure and formation energy", "method": {"name": "r²SCAN", "program": "dft", "known_error": "On oxides and halides in our tests, it missed measured formation enthalpies by 0.07 eV per atom and volumes by 1% on average. Its competing phases and elements may have used any of our builds. Put on one zero, their energies agreed within 0.13 meV per atom in nine of ten, but about one magnetic run in fifty ended in another state."}, "notes": ["A learned potential took the relaxation's first steps, and DFT finished it. No distortion of lower symmetry was looked for, except any that an order of spins or orbitals brings, so the crystal may be unstable against one.", "The hull is built from a list of measured and predicted phases of these elements, in the same method. Most of those were relaxed by a learned potential and then loosely by DFT, which in a few left the potential's cell as it was.", "A label such as F1 counts that element's sites, in the structure's order.", "The formation energy is relative to bcc Ba, hcp Zn and F₂ molecules.", "The gap of a halide in r²SCAN is typically 25 to 35% too narrow, by our tests."], "values": {"formation_energy_eV_per_atom": -3.408, "energy_above_hull_meV_per_atom": 2, "cohesive_energy_eV_per_atom": 4.58, "band_gap_eV": 5.44, "gap_is_direct": true, "least_direct_gap_eV": 5.44, "density_g_per_cm3": 5.21, "volume_Å3_per_atom": 14.82, "magnetic_order": "none", "dimensions_of_bonding": 3, "is_polar": true, "nearest_neighbours_Å": {"Zn–F": 1.96, "Ba–F": 2.64}, "neighbours": {"Ba": "11 F at 2.64 to 3.34 Å [2 more F at 3.91 Å]", "Zn": "6 F at 1.96 to 2.11 Å [ZnF₆ octahedron, angles 78 to 97°]", "F1": "2 Zn at 2.11 Å (171° apart) and 3 Ba (1 at 2.81, 1 at 3.26 and 1 at 3.34 Å)", "F2": "1 Zn at 1.99 Å and 3 Ba (1 at 2.64 and 2 at 2.71 Å)", "F3": "1 Zn at 1.96 Å and 3 Ba (2 at 2.64 and 1 at 3.00 Å)", "F4": "2 Zn at 1.97 and 2.08 Å (146° apart) and 2 Ba at 2.83 Å"}, "shortest_distances_of_other_pairs_Å": {"Ba–Zn": 3.52, "Zn–Zn": 3.87}, "lowest_mixture_of_other_formulas": [{"formula": "Ba6Zn7F26", "space_group": "C2/m", "share_of_atoms": 0.929, "formation_energy_eV_per_atom": -3.351, "structure_is_from": "the Materials Project"}, {"formula": "BaF2", "space_group": "Fm-3m", "share_of_atoms": 0.071, "formation_energy_eV_per_atom": -4.183, "structure_is_from": "the Materials Project"}], "energy_above_that_mixture_meV_per_atom": 2}, "measured": ["Measured at 290 K: a = 4.204 Å, b = 14.573 Å and c = 5.848 Å (Posse et al., Acta Crystallographica B, 2009; COD 2104455). The relaxed volume is 0.8% smaller. In the measured cell, the relaxed fractional coordinates put every atom within 0.05 Å of its measured place.", "The measured spontaneous polarisation is 9.7 μC/cm², along c (quoted by Núñez Valdez et al., arXiv:1510.09181, 2015). In this crystal's measurements the axes have been renamed where needed, so that they should be the calculated cell's. The papers may name them otherwise.", "Measured: volume 14.85 Å³/atom (295 K, diffraction).", "Measured: volume 14.79 Å³/atom (10 K, diffraction).", "Measured: volume 14.79 Å³/atom (50 K, diffraction)."], "structure": {"cell": {"a": 4.212, "b": 14.497, "c": 5.823}, "sites": [["Ba", "4a", 0, 0.1463, 0], ["Zn", "4a", 0, 0.4122, 0.0375], ["F", "4a", 0, 0.0777, 0.5483], ["F", "4a", 0, 0.3012, 0.2394], ["F", "4a", 0, 0.3312, 0.767], ["F", "4a", 0, 0.4718, 0.3615]], "relaxed_in": "r²SCAN", "before_relaxation": {"source": "a measured one from the Crystallography Open Database", "space_group": "Cmc2_1", "cell": {"a": 4.204, "b": 14.573, "c": 5.848}, "sites": [["Ba", "4a", 0, 0.1474, 0], ["Zn", "4a", 0, 0.413, 0.037], ["F", "4a", 0, 0.0807, 0.5455], ["F", "4a", 0, 0.3022, 0.2374], ["F", "4a", 0, 0.3336, 0.7662], ["F", "4a", 0, 0.4712, 0.3626]]}}, "notes_on_the_results": {"notes": ["Through its 11 F, Ba shares faces with 2 Ba and 2 Zn, edges with 6 Ba and 5 Zn, and corners with 2 Ba. Through its 6 F, Zn shares faces with 2 Ba, edges with 5 Ba, and corners with 4 Zn (Zn–F–Zn 146 to 171°).", "Another structure of this formula, one from the Materials Project in space group Pnma, lies 10 meV per atom above the crystal.", "The relaxed crystal is itself among the listed phases, one from the Materials Project, and the Materials Project or the COD lists a sample in its space group.", "No moments survive from a start with parallel spins.", "The band gap is direct, at Γ."]}, "run_times": {"relaxation_and_ground_state": ["r²SCAN single point, 2 runs (12 atoms): 13 s (48 k-points, spin-polarised) and 19 s (216 k-points) on 4 vCPUs (AMD EPYC).", "r²SCAN relaxation (12 atoms, 48 k-points, 5 steps): 9 s on 4 vCPUs (AMD EPYC).", "r²SCAN single point with band energies, 2 runs (12 atoms, 48 k-points): 13 s (bands at 28 k-points) and 23 s (bands at 83 k-points) on 4 vCPUs (AMD EPYC).", "Together these used 5.1 vCPU-minutes."]}}